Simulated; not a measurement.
{"formula": "AgCuAl2Se4", "space_group": "I-42m", "property": "effective masses", "method": {"name": "r²SCAN without spin–orbit coupling or phonons, as the bare bands' conductivity masses, averaged over each edge's carriers at 300 K", "program": "The DFT code and BoltzTraP2 26.3.1", "known_error": "In our tests against HSE06 with spin–orbit coupling, r²SCAN's mean masses were 8% off for the electrons of 12 semiconductors and 13% off for the holes of nine, which were mostly too light."}, "notes": ["A carrier's mass is the harmonic mean over directions.", "The distance to the next band is the least at one k-point, among the states within 0.1 eV of the edge.", "Spin–orbit coupling splits a degenerate valence top, and can make the holes' density-of-states mass lighter.", "The remaining notes are on the crystal's structure and ground state.", "r²SCAN puts Cu's and Ag's filled d levels too high, so such a compound's gap is typically 0.6 to 1.1 eV too narrow, and can close."], "structure": {"cell": {"a": 5.594, "c": 11.774}, "sites": [["Ag", "2a", 0, 0, 0], ["Cu", "2b", 0, 0, 0.5], ["Al", "4d", 0, 0.5, 0.25], ["Se", "8i", 0.2345, 0.2345, 0.368]], "relaxed_in": "r²SCAN", "starting_structure": "a calculated one from the Alexandria database"}, "values": {"electron_mass_mₑ": 0.17, "electron_masses_by_direction_mₑ": {"in the ab plane": 0.15, "along c": 0.22}, "electron_density_of_states_mass_mₑ": 0.16, "effective_density_of_conduction_states_at_300_K_per_cm3": 1.7e+18, "conduction_bottom_at": "Γ", "distance_to_the_next_conduction_band_eV": 1.13, "hole_mass_mₑ": 1.0, "hole_masses_by_direction_mₑ": {"in the ab plane": 1.0, "along c": 0.96}, "hole_density_of_states_mass_mₑ": 2.0, "effective_density_of_valence_states_at_300_K_per_cm3": 6.9e+19, "valence_top_at": "Γ", "distance_to_the_next_valence_band_eV": 0.0}, "ground_state": {"method": "r²SCAN", "program": "dft", "energy_above_hull_meV_per_atom": 34, "magnetic_order": "none"}, "notes_on_the_results": {"notes": ["Two bands meet at the valence top."]}, "run_times": {"this_property": ["r²SCAN single point with band energies, 2 runs (8 atoms, 75 k-points): 9 s (bands at 38 k-points) and 12 s (bands at 78 k-points) on 4 vCPUs (AMD EPYC).", "r²SCAN single point with band energies, 4 runs (8 atoms, 75 k-points): from 11 s (bands at 258 k-points) to 20 s (bands at 320 k-points) on 16 vCPUs, summing to 63 s.", "BoltzTraP2, band interpolation and Boltzmann transport (8 atoms, 3 bands, 525 irreducible k-points): 21 s on 4 vCPUs (AMD EPYC).", "Together these used 20 vCPU-minutes."]}}